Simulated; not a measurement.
{"formula": "Ca5ZnPb3", "space_group": "P6_3/mcm", "property": "plasma frequency and Fermi velocity", "method": {"name": "r²SCAN", "program": "The DFT code and BoltzTraP2 26.3.1", "known_error": "In our tests on 28 metals, its plasma frequencies missed the measured ones by 13% in the median and were mostly too high, most of all in the magnets Fe and FeSn, at 1.7 and 2.6 times the measured."}, "notes": ["BoltzTraP2 interpolated the bands from 3969 irreducible k-points. The sums over the Fermi surface are at 300 K, without spin–orbit coupling. The plasma frequency is Drude's, unscreened. All electrons are taken to have one mean free path λ, which isn't calculated. Correlations that make electrons heavier are left out."], "structure": {"cell": {"a": 9.488, "c": 6.855}, "sites": [["Ca", "4d", "1/3", "2/3", 0], ["Ca", "6g", 0.2716, 0, 0.25], ["Zn", "2b", 0, 0, 0], ["Pb", "6g", 0.6153, 0, 0.25]], "relaxed_in": "r²SCAN", "starting_structure": "a calculated one from the Materials Cloud three-dimensional crystals database, as copied in the data set Massive Atomic Diversity"}, "values": {"plasma_frequency_eV": 2.63, "rms_fermi_velocity_1e5_m_per_s": 3.2, "resistivity_times_mean_free_path_1e-16_ohm_m2": 25.0, "lowest_plasma_frequency_eV": 1.87, "highest_plasma_frequency_eV": 3.71, "resistivity_times_mean_free_path_along_best_axis_1e-16_ohm_m2": 13.4, "resistivity_times_mean_free_path_along_worst_axis_1e-16_ohm_m2": 43.7}, "ground_state": {"method": "r²SCAN", "program": "dft", "energy_above_hull_meV_per_atom": 53, "magnetic_order": "none"}, "notes_on_the_results": {"notes": ["The plasma frequency is 1.87 eV in the ab plane and 3.71 along c, with a root mean square of 2.63. On their own k-mesh, these sums have 0.77 states per eV and atom at the Fermi level.", "The resistivity times λ is 43.7 × 10⁻¹⁶ Ω m² in the ab plane and 13.4 along c, with a harmonic mean of 25.0."]}, "run_times": {"this_property": ["r²SCAN single point with band energies, 15 runs (18 atoms, 150 k-points): from 19 s (bands at 20 k-points) to 3.0 min (bands at 1,500 k-points) on 16 vCPUs, summing to 18 min.", "BoltzTraP2, band interpolation and Boltzmann transport, 6 runs (18 atoms, 7 bands): from 3 s (20 irreducible k-points) to 22 s (1,500 irreducible k-points) on 4 vCPUs (AMD EPYC), summing to 45 s.", "BoltzTraP2, band interpolation and Boltzmann transport (18 atoms, 7 bands, 3,969 irreducible k-points): 97 s on 32 vCPUs (Intel Xeon).", "Together these used 5.6 vCPU-hours."]}}